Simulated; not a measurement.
{"formula": "AgP2", "space_group": "P2_1/c", "property": "orbital make-up of the electronic states", "method": {"name": "r²SCAN, with Löwdin's projections of the states", "program": "our DFT code", "known_error": "In our tests on 61 crystals, our DFT code and VASP agreed within 0.05 eV on a centre and 1 point on a share nine times in ten, but another choice of orbitals often changes a share by 10 to 60% of itself, and typically moves a centre by 0.1 eV, or by 0.3 for an early metal's d and 0.7 for a metal's p."}, "notes": ["Our DFT code projects the states on free atoms' orbitals, made orthogonal by Löwdin's method, and our own script averages over energy, so counts and shares are approximate.", "A shell's centre is the mean energy of the middle 80% of its filled states, over all its element's atoms, and its marks are the means around their 10% and 90% points. Its count includes its share of the bonds, so a formally empty shell has one too.", "Energies are from the valence-band top, and states are counted down to −12 eV, or −17 for P 3p. A shell may have gaps between its marks, so its centre is a mean and needn't be a level. Weight in a distant band can pull a mark far out, and the centre too.", "The shares of the highest filled and the lowest empty state are means over any states that are degenerate with them. Those within 0.3 eV can differ, since a flatter band nearby can outweigh that state."], "caution": "Some of these results are doubtful; see the notes after them.", "values": {"filled_shells": {"Ag 4d": {"electrons_per_atom": 9.8, "centre_eV": -4.82, "lower_mark_eV": -6.0, "upper_mark_eV": -3.1}, "P 3p": {"electrons_per_atom": 3.6, "centre_eV": -4.78, "lower_mark_eV": -10.0, "upper_mark_eV": -1.3}}, "shares_within_0.3_eV_of_the_valence_band_top_percent": {"P 3p": 73, "Ag 4d": 16, "the rest": 11}, "shares_within_0.3_eV_of_the_conduction_band_bottom_percent": {"P 3p": 50, "Ag 4d": 4, "the rest": 45}, "shares_of_the_highest_filled_state_percent": {"P 3p": 77, "Ag 4d": 17, "the rest": 6}, "shares_of_the_lowest_empty_state_percent": {"P 3p": 46, "Ag 4d": 5, "the rest": 48}}, "structure": {"cell": {"a": 6.21, "b": 5.085, "c": 7.842, "beta": 113.32}, "sites": [["Ag", "4e", 0.1421, 0.0495, 0.4018], ["P", "4e", 0.2761, 0.7297, 0.7001], ["P", "4e", 0.4114, 0.094, 0.0844]], "relaxed_in": "r²SCAN", "starting_structure": "a measured one from the Crystallography Open Database"}, "ground_state": {"method": "r²SCAN", "program": "our DFT code", "energy_above_hull_meV_per_atom": 0, "magnetic_order": "none"}, "notes_on_the_results": {"notes": ["The rest of the states lies in shells that aren't named, such as most elements' outer s, or in no orbital, as between the atoms. At the conduction-band bottom it is so large that the named shells are a poor description. Most metals' empty p shells aren't projected on, so their neighbours' counts and shares take in part of that weight.", "The remaining notes are on the crystal's structure and ground state.", "At its size, the gap in r²SCAN is typically 20 to 40% too narrow, by our tests, and can be under half the real one."]}, "run_times": {"this_property": ["Our DFT code, r²SCAN single point with density of states (12 atoms, 120 k-points, 880-point k-mesh for the density of states): 28 s on 16 vCPUs (Intel Xeon)."]}}